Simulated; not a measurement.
{"formula": "Hf2FeNi9", "space_group": "P4/mmm", "property": "relaxed structure and formation energy", "method": {"name": "r²SCAN", "program": "dft", "known_error": "On magnetic metals in our tests, it missed measured formation enthalpies by 0.08 eV per atom and volumes by 2% on average. Its competing phases and elements may have used any of our builds. Put on one zero, their energies agreed within 0.13 meV per atom in nine of ten, but about one magnetic run in fifty ended in another state."}, "notes": ["A learned potential took the relaxation's first steps, and DFT finished it. No distortion of lower symmetry was looked for, except any that an order of spins or orbitals brings, so the crystal may be unstable against one.", "The values with spin–orbit coupling rest on a further run, with no atom moved and the spins started along c. All the others leave it out.", "The hull is built from a list of measured and predicted phases of these elements, in the same method. Most of those were relaxed by a learned potential and then loosely by DFT, which in a few left the potential's cell as it was.", "In our tests the cohesive energies of 22 transition metals missed by 0.4 eV per atom on average, and a compound carries its elements' errors in proportion.", "The states at the Fermi level are averaged over about 0.1 eV.", "A label such as Ni1 counts that element's sites, in the structure's order.", "Our list of phases has no other structure of this formula, so none was compared.", "r²SCAN puts the magnetic metals Cr, Fe and Co too low in energy beside many of their compounds, so one that has been made can seem unstable, most of all where that element is among its competing phases. In our tests, the formation energies of CoSb, Co₂P, Zr₂Co, HfCo₂, FeGe, FeSi and Cr₃Si lay about 0.1 to 0.2 eV per atom above measured ones, but those of Pt's alloys with Cr or Fe (CrPt₃, FePt, FePt₃ and Fe₃Pt) lay about as far below.", "r²SCAN can give a metal moments that are too large, or that the real one lacks, and can choose the wrong order."], "caution": "Some of these results are doubtful; see the notes after them.", "structure": {"cell": {"a": 3.648, "c": 10.847}, "sites": [["Hf", "2g", 0, 0, 0.3266], ["Fe", "1a", 0, 0, 0], ["Ni", "1c", 0.5, 0.5, 0], ["Ni", "2e", 0, 0.5, 0.5], ["Ni", "2h", 0.5, 0.5, 0.3287], ["Ni", "4i", 0, 0.5, 0.1537]], "relaxed_in": "r²SCAN", "before_relaxation": {"source": "a calculated one from the Alexandria database", "space_group": "P4/mmm", "cell": {"a": 3.679, "c": 10.954}, "sites": [["Hf", "2g", 0, 0, 0.3266], ["Fe", "1a", 0, 0, 0], ["Ni", "1c", 0.5, 0.5, 0], ["Ni", "2e", 0, 0.5, 0.5], ["Ni", "2h", 0.5, 0.5, 0.3293], ["Ni", "4i", 0, 0.5, 0.1545]]}}, "values": {"formation_energy_eV_per_atom": -0.337, "energy_above_hull_meV_per_atom": 40, "cohesive_energy_eV_per_atom": 5.28, "band_gap_eV": 0.0, "states_at_fermi_level_per_eV_per_atom": 0.31, "unenhanced_sommerfeld_coefficient_mJ_per_K2_per_mol_of_atoms": 0.73, "density_g_per_cm3": 10.82, "volume_Å3_per_atom": 12.03, "magnetic_order": "ferromagnetic", "kind_of_order_is_decided_in_this_method": false, "net_moment_μB_per_formula_unit": 5.42, "formation_energy_with_spin_orbit_eV_per_atom": -0.341, "band_gap_with_spin_orbit_eV": 0.0, "states_at_fermi_level_with_spin_orbit_per_eV_per_atom": 0.31, "dimensions_of_bonding": 3, "is_polar": false, "nearest_neighbours_Å": {"Fe–Ni": 2.47, "Ni–Ni": 2.47, "Hf–Ni": 2.58}, "neighbours": {"Hf": "12 Ni (4 at 2.58 and 8 at 2.62 Å) [cuboctahedron]", "Fe": "12 Ni (8 at 2.47 and 4 at 2.58 Å) [cuboctahedron]", "Ni1": "8 Ni at 2.47 Å and 4 Fe at 2.58 Å [cuboctahedron]", "Ni2": "8 Ni (4 at 2.58 and 4 at 2.60 Å) and 4 Hf at 2.62 Å [cuboctahedron]", "Ni3": "4 Hf at 2.58 Å and 8 Ni (4 at 2.60 and 4 at 2.63 Å) [cuboctahedron]", "Ni4": "2 Fe at 2.47 Å, 8 Ni (2 at 2.47, 4 at 2.58 and 2 at 2.63 Å) and 2 Hf at 2.62 Å [cuboctahedron]"}, "shortest_distances_of_other_pairs_Å": {"Hf–Fe": 3.54, "Hf–Hf": 3.65, "Fe–Fe": 3.65}, "lowest_mixture_of_other_formulas": [{"formula": "HfNi3", "space_group": "P6_3/mmc", "share_of_atoms": 0.667, "formation_energy_eV_per_atom": -0.501}, {"formula": "FeNi3", "space_group": "Pm-3m", "share_of_atoms": 0.333, "formation_energy_eV_per_atom": -0.13, "structure_is_from": "the Materials Project"}], "energy_above_that_mixture_meV_per_atom": 40}, "notes_on_the_results": {"notes": ["The formation energy is relative to hcp Hf, ferromagnetic bcc Fe and ferromagnetic fcc Ni.", "The relaxed crystal is itself among the listed phases, one from Alexandria.", "The magnetic order is undecided, since the lowest states are too close to rank with confidence."]}, "run_times": {"relaxation_and_ground_state": ["The learned potential PET-OMat, first guess at the structure, which DFT may not use (12 atoms): 8 s on 4 vCPUs (AMD EPYC).", "r²SCAN single point, 4 runs (12 atoms): from 12 s (256 k-points, light settings) to 21 s (256 k-points, spin-polarised, light settings) on 4 vCPUs (AMD EPYC), summing to 70 s.", "r²SCAN single point, 9 runs (spin-polarised): from 14 s (24 atoms, 128 k-points, light settings) to 61 s (48 atoms, 64 k-points, light settings) on 16 vCPUs (AMD EPYC), summing to 4.5 min.", "r²SCAN relaxation, 2 runs (spin-polarised, 5 steps): 19 s (12 atoms, 256 k-points) and 54 s (24 atoms, 392 k-points) on 16 vCPUs (AMD EPYC).", "r²SCAN single point with band energies (12 atoms, 784 k-points, bands at 156 k-points, spin-polarised): 32 s on 16 vCPUs (AMD EPYC).", "r²SCAN single point with density of states (12 atoms, 128 k-points, 1,024-point k-mesh for the density of states, spin-polarised): 12 s on 16 vCPUs (AMD EPYC).", "r²SCAN+SOC single point with density of states (12 atoms, 128 k-points, 1,024-point k-mesh for the density of states): 47 s on 16 vCPUs (AMD EPYC).", "Together these used 2.0 vCPU-hours."]}}